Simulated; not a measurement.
{"formula": "Ba5Ho8Mn4O21", "space_group": "I4/m", "property": "magnetic ground state among collinear orders", "method": {"name": "r²SCAN+U (U = 1.7 eV on Mn)", "program": "our DFT code", "known_error": "On oxides and halides with a U in our tests, it told rightly whether a magnet has a net moment or is an antiferromagnet in 158 of 184, missed measured ordered moments by 0.3 μB on average, and gave an order to 10 of 11 that really have none. Its competing phases and elements may have used any of our builds. Put on one zero, their energies agreed within 0.13 meV per atom in nine of ten, but about one magnetic run in fifty ended in another state."}, "notes": ["The moments are spins alone, and a site's is that within a sphere whose radius is about 0.4 of its atom's shortest bond.", "A label such as O2 counts that element's sites, in the structure's order.", "Ho is calculated as trivalent, with its 4f electrons held in the core, so their moment and levels are left out. Its PAW file is pslibrary's, regenerated with an added f projector that was set by agreement with VASP.", "In our tests on oxides of divalent Mn or Ni, the gap in r²SCAN with a U was mostly too narrow, by up to 1.8 eV."], "caution": "Some of these results are doubtful; see the notes after them.", "structure": {"cell": {"a": 13.805, "c": 5.724}, "sites": [["Ba", "2a", 0, 0, 0], ["Ba", "8h", 0.1396, 0.4649, 0], ["Ho", "8h", 0.1699, 0.7521, 0], ["Ho", "8h", 0.3583, 0.5887, 0], ["Mn", "8h", 0.04, 0.2485, 0], ["O", "2b", 0, 0, 0.5], ["O", "8h", 0.0395, 0.6278, 0], ["O", "16i", 0.0489, 0.8227, 0.252], ["O", "16i", 0.1493, 0.2568, 0.2513]], "relaxed_in": "r²SCAN+U (U = 1.7 eV on Mn)", "starting_structure": "a measured one from the Crystallography Open Database"}, "values": {"magnetic_order_without_4f_moments": "antiferromagnetic", "kind_of_order_is_decided_in_this_method": true, "net_moment_without_4f_moments_μB_per_formula_unit": 0.0, "site_moments_without_4f_moments_μB": {"Mn": [3.96, -3.96], "O2": [0.06, -0.06], "O3": [0.04, -0.04], "O4": [0.04, -0.04]}, "list_of_orders": [{"order": "the ground state's order (spins opposed in all of the Mn–Mn pairs at 4.91 Å, 2/3 at 5.73 Å and half at 6.47 Å)", "energy_meV_per_magnetic_atom": -4.9}, {"order": "spins opposed in all of the Mn–Mn pairs at 4.91 Å, 2/3 at 5.73 Å and none at 6.47 Å", "energy_meV_per_magnetic_atom": -4.2}, {"order": "spins opposed in all of the Mn–Mn pairs at 4.91 Å, none at 5.73 Å and all at 6.47 Å", "energy_meV_per_magnetic_atom": -4.1}, {"order": "spins opposed in half of the Mn–Mn pairs at 4.91 Å, 1/3 at 5.73 Å and all at 6.47 Å", "energy_meV_per_magnetic_atom": -3.4}, {"order": "parallel spins", "energy_meV_per_magnetic_atom": 0}]}, "ground_state": {"method": "r²SCAN+U", "program": "our DFT code", "energy_above_hull_meV_per_atom": 0}, "notes_on_the_results": {"notes": ["By their coarse meshes of k-points, the list's energies can be several meV off.", "Spins are opposed in all of the Mn–Mn pairs at 4.91 Å and in 2/3 at 5.73 Å. The spins form alternating (101) layers, 1.3 to 2.7 Å apart.", "This is the lowest state found from ten collinear starts. The list's distances and energies, per Mn, are from rougher runs with fewer k-points, on the structure relaxed from parallel spins. With the full k-points, and relaxed only where that promised a gain, this state lies 4.9 meV per Mn below parallel spins. Relaxing this order promised next to no gain, so its structure is the one to which the parallel start relaxed. In rougher runs, whose k-points may differ, another magnetic order lies only 2.2 meV per Mn above the one that is given, and has a gap in r²SCAN+U that is about 0.3 eV narrower. The list leaves out further states, from −2.8 up."]}}